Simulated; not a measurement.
{"formula": "Ba3Pd2Cu", "space_group": "Pnma", "property": "Bader charges", "method": {"name": "r²SCAN, with Bader's analysis of the density", "program": "our DFT code", "known_error": "In our tests on over 100 crystals, our DFT code's and VASP's mean charges of an element differed by 0.01 e in the median, and by about 0.3 e at most, in perchlorates, where our DFT code's match a calculation with all the electrons."}, "notes": ["Sites are numbered by element in the order of the structure's list, and are given only where an element's atoms differ by 0.05 e or more.", "A Bader charge is not an oxidation state: in a salt it's usually smaller, and in an alloy it also counts how the atoms share the space.", "Our own script averages the atoms' charges, and gives any maximum of the density on a bond between two like atoms of a non-metal or metalloid to those atoms.", "Electrons between the atoms, as in an electride, count as an atom's unless the density has a maximum there."], "structure": {"cell": {"a": 12.694, "b": 4.574, "c": 12.982}, "sites": [["Ba", "4c", 0.0608, 0.25, 0.1242], ["Ba", "4c", 0.2049, 0.25, 0.8046], ["Ba", "4c", 0.3817, 0.25, 0.0535], ["Pd", "4c", 0.3003, 0.25, 0.4764], ["Pd", "4c", 0.4619, 0.25, 0.8187], ["Cu", "4c", 0.1252, 0.25, 0.3665]], "relaxed_in": "r²SCAN", "starting_structure": "a calculated one from the Alexandria database"}, "values": {"mean_charges_e": {"Ba": 1.09, "Pd": -1.37, "Cu": -0.51}, "charges_of_unlike_sites_e": {"Ba1": 1.1, "Ba2": 1.05, "Ba3": 1.11, "Pd1": -1.49, "Pd2": -1.26}, "mean_basin_volumes_Å3": {"Ba": 31.6, "Pd": 36.2, "Cu": 21.4}}, "ground_state": {"method": "r²SCAN", "program": "our DFT code", "energy_above_hull_meV_per_atom": 26, "magnetic_order": "none"}, "run_times": {"this_property": ["Our DFT code, r²SCAN single point with Bader charges (24 atoms, 126 k-points): 60 s on 16 vCPUs (Intel Xeon)."]}}